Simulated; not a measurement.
{"what": "The passage of one He atom from the gas through monolayer 1H-WSe₂ with one Se vacancy in the upper face.", "series": ["Gases through monolayer 1H-WSe₂ with one Se vacancy in the upper face (the gas changes)", "He through openings in monolayer 1H-WSe₂ (the opening changes)", "He through sheets with one chalcogen vacancy in the upper face (the sheet changes)"], "method": "Plane-wave PAW DFT in VASP 6.6.1, with Gaussian smearing of 0.01 eV, and a correction of the energy for the cell's dipole. Structures, and every value that names no other method, are from r²SCAN+rVV10 on Γ alone, at its own lattice constant. Structures, paths and vibrations are on quicker settings (450 eV, coarser grids and softer datasets), and the values under energies are single points at 500 eV. At each minimum and top the next lower total moment was tried too. So was the next higher, if the free guest and the empty sheet have that much, if moments were opposed, or if the gap for turning a spin was under 1.2 eV. Where a low-lying state had two or more unpaired electrons on separate atoms, one start with those opposed was tried as well. The values of HSE06+D3(BJ), rev-vdW-DF2, RPBE+D3(0) are single points at those structures, from r²SCAN+rVV10's lowest spin state and any of another total within 0.4 eV, and not their own minima or saddles. HSE06's coarse exchange grid moves a helium atom's energy with its place, so each of its values counts from the lone atom at that same place. D3 is added by the library dftd3, with no three-body term. Each value under energies includes the change that r²SCAN+rVV10 gave on a shifted 2×2 k-mesh. The periodic cell is neutral, with one guest, and the sheet free-standing, with no substrate or field. Spin is collinear, with no spin–orbit coupling. Energies are static, with no zero-point or thermal terms, except where they say so.", "search": "The learned potential PET-MAD-S 1.6 proposed the structures. It relaxed the gas from 36 random places and turns within the sheet, each at a fixed height and within 2.1 Å of the defect's middle, and from ten above it. From 6 of the lowest of those in which the gas and the sheet stayed whole, it pulled the gas out to both sides, which gave 6 whole ways through. r²SCAN+rVV10 followed the lowest from end to end, by our own optimiser: each image was relaxed across the path, with a spring to its proposed place, and the saddles of any highest humps were then converged with no spring. A saddle's order was tested only in the gas's own vibrations. Minima were relaxed in r²SCAN+rVV10 with every atom free and the cell fixed. No way was tried on which the gas comes out in pieces or changes atoms with the sheet, and reactions weren't searched for, so a lower route or minimum may exist.", "lab_check": "This kind missed four of its five marks against measurements, in r²SCAN+rVV10, one of them only for want of two rates. The barriers out of bilayer silica's cage for Ar, Kr and Xe are 1% under, 11% over and 22% over those that we infer from release temperatures on Ru (Zhong et al., Adv. Funct. Mater. 29, 1806583), so their rise from Ar to Xe is 57% too steep. Ten wells on graphene are 19% deeper in all than values scaled from graphite's, and neon's twice as deep. Three wells' heights are within 4%. Of twelve measured limits on rates through perfect sheets, ten are met, and for two we have no rate. We found no measured barrier for a known vacancy, boundary or hole, so those are unchecked.", "known_errors": "The search can miss a lower path or minimum. Eight random cases were searched again, harder and from another seed: seven gave the same within 2 meV, and one a top 16% higher. In cells 1.8 times as large, three cases on graphene and h-BN had tops and wells within 7%. The other functionals are at the main one's lattice constant, so part of their spread is strain. In graphene and h-BN, RPBE gains about 0.8 eV for each Å by which the sheet's bonds lengthen in all, which can be most of a low barrier, and rev-vdW-DF2 a third of that. On the chalcogenides that turns the relaxations' noise into up to 0.01 eV, or all of helium's well. ", "definitions": "Energies count from the free, relaxed gas and the empty sheet, unless they say otherwise. The path runs from above the sheet to below it. A height is that of the gas's centre of mass over the sheet's middle plane, as that lies about the opening. A well is a minimum in which the gas is whole, and none of its atoms lies within 1.2 times their covalent radii's sum of one of the sheet's. A minimum that fails that test counts as bonded, but for a noble gas's. The energy that is simply called the well's is that of the lowest before the path's first hump, or where the faces are alike, of any deeper one after its last, whose mirror image would come first. One within the opening is any between the first and last humps, and can lie outside the sheet. The contacts are the shortest, and the tightest for the atoms' covalent radii, and needn't be whole shells. An element's widening is the mean move, away from the gas and within the sheet's plane, of its atom that is nearest to the gas and any up to 0.3 Å further.", "empty_sheet": {"cell": "W27Se53", "lattice_constant_A": 3.304, "faces_are_alike": false, "widest_straight_channel_radius_to_the_nuclei_A": 1.82, "cell_moment_muB": 0, "gap_between_the_cells_levels_at_Γ_eV": {"r²SCAN+rVV10": 1.35, "HSE06+D3(BJ)": 1.74}, "about": "It was relaxed from the lowest form that an earlier search, in our DFT code, had found from starts near the plain cut. One whose atoms have hopped to other sites could be lower.", "largest_move_as_the_opening_relaxed_A": 0.2}, "free_gas": {"moment_muB": 0}, "energies": {"top_over_the_free_gas_eV": {"r²SCAN+rVV10": 5.1, "HSE06+D3(BJ)": 5.13, "rev-vdW-DF2": 4.96, "RPBE+D3(0)": 5.17}, "well_over_the_free_gas_eV": {"r²SCAN+rVV10": -0.022, "HSE06+D3(BJ)": -0.029, "rev-vdW-DF2": -0.034, "RPBE+D3(0)": -0.044}, "top_over_the_well_eV": {"r²SCAN+rVV10": 5.12, "HSE06+D3(BJ)": 5.16, "rev-vdW-DF2": 4.99, "RPBE+D3(0)": 5.21}}, "agreement": {"top_over_the_free_gas": "The 4 functionals span 0.21 eV (4% of r²SCAN+rVV10's value), and agree on the sign.", "well_over_the_free_gas": "The 4 functionals span 0.022 eV (100% of r²SCAN+rVV10's value), and agree on the sign."}, "the_gas's_vibrations_per_cm": {"about": "Harmonic, with the sheet held still, and negative where imaginary. Those under about 100 are within the noise.", "at_the_top": [834, 895], "along_the_path": -162}, "what_zero_point_energy_would_add_to_the_top_eV": 0.107, "rates": {"about": "Passages a second through one opening, from the gas at 1 bar, by harmonic transition-state theory with no tunnelling: the prefactor times exp(−top/kT). The prefactor has the ideal gas's free energy, and its vibrations and zero-point energy, free and at the top, with the sheet held still and soft or imaginary modes taken as at least 50 cm⁻¹. It counts one saddle, however many alike there are, and assumes that the opening is empty, so it's rough, by a factor of ten or more. A method whose rate would exceed that at which the gas arrives at the channel is left out.", "at_25_C": {"the_gas's_entropy_J_per_mol_K": 126, "log10_of_arrivals_per_s": 8.9, "log10_of_the_prefactor_per_s": 5.5, "log10_of_the_rate_per_s": {"r²SCAN+rVV10": -80.7, "HSE06+D3(BJ)": -81.2, "rev-vdW-DF2": -78.3, "RPBE+D3(0)": -81.9}, "spread_in_decades": 3.5}, "at_400_C": {"the_gas's_entropy_J_per_mol_K": 143, "log10_of_arrivals_per_s": 8.7, "log10_of_the_prefactor_per_s": 6.1, "log10_of_the_rate_per_s": {"r²SCAN+rVV10": -32.1, "HSE06+D3(BJ)": -32.3, "rev-vdW-DF2": -31.0, "RPBE+D3(0)": -32.6}, "spread_in_decades": 1.6}}, "well_before_the_top": {"height_A": 4.1, "from_the_axis_A": 0.11, "closest_contacts_A": ["He to Se 3.86", "He to Se 3.89", "He to Se 3.92", "He to W 4.39", "He to Se 3.97", "He to W 4.41"], "bader_charge_e": -0.01, "largest_move_of_a_sheet_atom_A": 0.0, "cell_moment_muB": 0, "gap_between_the_cells_levels_at_Γ_eV": {"r²SCAN+rVV10": 1.34, "HSE06+D3(BJ)": 1.74}}, "top_of_the_path": {"height_A": -0.82, "from_the_axis_A": 1.78, "closest_contacts_A": ["He to W 1.77"], "bader_charge_e": -0.12, "widening_A": {"W": 0.14}, "largest_move_of_a_sheet_atom_A": 0.32, "cell_moment_muB": 0, "gap_between_the_cells_levels_at_Γ_eV": {"r²SCAN+rVV10": 0.73, "HSE06+D3(BJ)": 1.15}, "energy_of_deforming_the_sheet_alone_eV": 1.07}, "path": {"about": "In r²SCAN+rVV10 on the quicker settings and the coarser mesh, with the smearing's entropy. Here energies count from the first image, in which the gas is already near the sheet, at about -0.01 eV from the free gas. The images include the saddles that were climbed. The others are only roughly relaxed, on springs, and can lie a few per cent over those. Of two humps that mirror each other only one was climbed. ", "images_height_A": [4.76, 4.21, 3.7, 3.36, 2.86, 2.33, 1.84, 1.36, 0.83, 0.4, -0.05, -0.51, -0.82, -1.52, -2.06, -2.6, -3.13, -3.66, -4.18, -4.72], "images_eV": [0.0, -0.01, 0.0, 0.03, 0.18, 0.61, 1.37, 2.31, 3.1, 4.0, 4.39, 4.87, 5.05, 3.68, 2.23, 1.15, 0.49, 0.16, 0.04, 0.01], "saddles": [{"height_A": -0.82, "eV": 5.05}]}, "structures": {"about": "Cartesian positions in Å, from r²SCAN+rVV10, of the guest and then of 24 of the sheet's atoms about its way.", "cell": [[14.869, 8.585, 0.0], [-14.869, 8.585, 0.0], [0.0, 0.0, 17.0]], "empty": ["W 3.27 -1.89 -0.04", "W 1.53 0.89 -0.10", "Se 3.18 0.00 1.61", "Se 3.29 0.02 -1.70", "W -1.53 0.89 -0.10", "Se 0.00 0.00 -1.87", "W -3.29 3.79 0.00", "Se -1.59 2.75 1.61", "Se -1.66 2.84 -1.70", "W 0.00 3.77 -0.04", "Se 1.59 2.75 1.61", "Se 1.66 2.84 -1.70", "W -1.64 -4.75 0.00", "W -3.27 -1.89 -0.04", "Se -1.59 -2.76 1.61", "Se -1.62 -2.86 -1.70", "W 0.00 -1.77 -0.10", "Se 1.59 -2.76 1.61", "Se 1.62 -2.86 -1.70", "Se -4.91 -2.84 1.66", "Se -4.96 -2.86 -1.66", "W -4.93 0.96 0.00", "Se -3.18 0.00 1.61", "Se -3.29 0.02 -1.70"], "well_before_the_top": ["He -0.03 0.10 3.95", "W 3.27 -1.89 -0.04", "W 1.53 0.89 -0.10", "Se 3.18 0.00 1.61", "Se 3.29 0.02 -1.70", "W -1.53 0.89 -0.10", "Se 0.00 0.00 -1.87", "W -3.29 3.79 0.00", "Se -1.59 2.75 1.61", "Se -1.66 2.84 -1.70", "W 0.00 3.78 -0.04", "Se 1.59 2.75 1.61", "Se 1.66 2.84 -1.70", "W -1.64 -4.75 0.00", "W -3.27 -1.89 -0.04", "Se -1.59 -2.76 1.62", "Se -1.62 -2.86 -1.70", "W 0.00 -1.77 -0.10", "Se 1.59 -2.76 1.61", "Se 1.62 -2.86 -1.70", "Se -4.91 -2.84 1.66", "Se -4.96 -2.86 -1.66", "W -4.93 0.96 0.00", "Se -3.18 0.00 1.62", "Se -3.29 0.02 -1.70"], "top_of_the_path": ["He -1.69 -0.56 -1.03", "W 3.31 -1.91 -0.01", "W 1.64 0.89 -0.10", "Se 3.21 -0.01 1.65", "Se 3.38 0.01 -1.68", "W -1.55 1.03 -0.26", "Se 0.22 0.05 -1.94", "W -3.29 3.79 -0.05", "Se -1.59 2.74 1.56", "Se -1.66 2.93 -1.83", "W 0.00 3.77 -0.08", "Se 1.58 2.75 1.60", "Se 1.71 2.85 -1.70", "W -1.63 -4.75 0.00", "W -3.40 -1.99 -0.10", "Se -1.58 -2.72 1.54", "Se -1.61 -2.88 -1.70", "W 0.17 -1.80 -0.12", "Se 1.64 -2.77 1.65", "Se 1.71 -2.90 -1.72", "Se -4.95 -2.85 1.67", "Se -5.06 -2.92 -1.71", "W -5.04 0.99 -0.03", "Se -3.18 0.01 1.42", "Se -3.58 0.06 -1.83"]}, "run_times": ["r²SCAN+rVV10 relaxations of the perfect sheet's unit in VASP, at eight lattice constants (3 atoms): 619 s on 32 vCPUs (AMD EPYC).", "r²SCAN+rVV10 relaxation in VASP, with any trials of other spin states, 5 runs (80 to 81 atoms): 318 to 1,458 s each on 32 vCPUs (AMD EPYC).", "a search for resting places and paths, by the learned potential PET-MAD-S 1.6 (81 atoms): 644 s on 8 vCPUs (AMD EPYC).", "r²SCAN+rVV10 relaxation of one image across its path, in VASP, 20 runs (81 atoms): 547 to 2,471 s each on 16 vCPUs (AMD EPYC, Intel Xeon).", "r²SCAN+rVV10 search for a saddle in VASP, with the guest's vibrations and any trials of other spin states there (81 atoms): 4,101 s on 32 vCPUs (AMD EPYC).", "single points in VASP, with any trials of other spin states, by r²SCAN+rVV10, rev-vdW-DF2, RPBE+D3(0), 3 runs (80 to 81 atoms): 4,291 to 10,428 s each on 16 vCPUs (AMD EPYC).", "single points in VASP, with any trials of other spin states, by r²SCAN+rVV10, HSE06+D3(BJ), 3 runs (80 to 81 atoms): 2,167 to 15,898 s each on 32 vCPUs (AMD EPYC).", "single points in VASP, with any trials of other spin states, by r²SCAN+rVV10, HSE06+D3(BJ), 3 runs (1 atoms): 132 to 146 s each on 8 vCPUs (AMD EPYC, Intel Xeon).", "single points in VASP, with any trials of other spin states, by r²SCAN+rVV10 (80 atoms): 4,217 s on 16 vCPUs (AMD EPYC).", "single points in VASP, with any trials of other spin states, by r²SCAN+rVV10, rev-vdW-DF2, RPBE+D3(0) (1 atoms): 256 s on 8 vCPUs (Intel Xeon).", "single points in VASP, with any trials of other spin states, by r²SCAN+rVV10 (1 atoms): 49 s on 8 vCPUs (AMD EPYC)."]}